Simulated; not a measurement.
{"material": "amorphous SiO₂/largely crystalline HfO₂ with an oxide layer of 75% Be and 25% Ce", "family": "dipole layers between amorphous silica and largely crystalline hafnia", "design": {"dopant": "Be", "codopant": "Ce", "share": 25}, "added_cations_1e14_per_cm2": {"Be": 5.44, "Ce": 1.81}, "method": "Learned potentials made this structure. NEP89 quenched the two films, and PET-MAD relaxed them, and then, with every mass set to 25 u, melted the middle of the stack at 5000 K, held it at 3200 K for 4.5 ps, cooled it to 1400 K in 9 ps and then to 100 K, and relaxed it. r²SCAN at 500 eV (PAW, Γ point, dipole correction) then relaxed it for up to 12 steps, towards 0.12 eV/Å. Atoms tagged 0 stayed where the potentials put them, and those tagged 2 moved as one body. The undoped stacks' and crystalline oxides' values were calculated beforehand in the DFT code, with the same PAW files. A threshold shift is the vacuum step of a blank, which is the same stack with a layer of HfO₂, less this stack's.", "check_against_measurements": "This method missed its check: for six elements, differences between mean shifts were 0.32 V off, where 0.25 was allowed and predicting no change gives 0.44. That supports a large change's direction, and not its size. The other quantities are unchecked. No measured shift was compared for Be. No measured shift was compared for Ce.", "limits": "There is no silicon channel, gate metal or fixed charge, and the layer was put at the interface by hand. The potentials have no explicit long-range electrostatics. PET-MAD's energies favour large dipoles more than r²SCAN's do, so it probably exaggerates differences between layers. The slab's free faces can set its gap. The melt's height is fixed by an assumed volume for each oxide, which the added thickness mostly repeats.", "note": "This is one small glass. Its step scatters from glass to glass by 0.6 to 1.2 V, depending on the layer, so only the mean of many is a prediction. A state's shares are as the DFT code divides it among the atoms, and another division would give other shares.", "zero_of_the_shifts": "The blank only adds HfO₂ to HfO₂, which should shift nothing, yet its vacuum step lies 0.26 ± 0.05 V from that of the stack with no layer, for an unknown cause. So the zero of these shifts is unsure by about that much, and those from the blank were mostly more negative than the measured ones. This layer's mean shift is negative from the blank and positive from the stack with no layer, so the calculation doesn't show which way it moves a threshold.", "threshold_shift_of_all_cells_V": {"mean": -0.1, "standard_error": 0.067, "cells": 124, "mean_from_the_stack_with_no_layer": 0.153}, "r2SCAN": {"vacuum_step_hafnia_less_silica_eV": -1.672, "slab_gap_eV": 1.608, "highest_filled_state_shares": {"Si": 0.0, "O": 0.91, "Hf": 0.03, "Ce": 0.02, "Be": 0.03}, "lowest_empty_state_shares": {"Si": 0.0, "O": 0.04, "Hf": 0.0, "Ce": 0.95, "Be": 0.0}, "threshold_shift_V": -0.123, "largest_force_left_eV_per_angstrom": 0.058, "dopants": {"Be": {"effective_coordination_number": 3.41, "oxygen_bond_angstrom": 1.595, "share_of_its_oxygens_on_Si": 0.25, "share_of_its_oxygens_on_Hf": 0.69}, "Ce": {"effective_coordination_number": 5.48, "oxygen_bond_angstrom": 2.263, "share_of_its_oxygens_on_Si": 0.09, "share_of_its_oxygens_on_Hf": 0.91}}, "Si_O_Si_bridges": 46, "oxygens_on_one_Si": 4, "O_O_bonds": 0}, "structure_from_the_learned_potentials": {"cell_angstrom": [10.5, 10.5, 28.0], "elements": "Si O O Si O O Si O O O O O O O O O O O Si Si O Si O O O O Si Si O O Si O O Si Si O Si O Si Si O O O O Si Si O O O O O O O Si Si O O O Si Si Si O O Si O O O Si O O O Si O O O O Hf O O O O Hf O O O O Hf O O O O O O Hf O Hf O O Hf O O O O Hf Hf Hf Hf Hf O Hf Hf Hf Hf O Hf Hf Hf O Hf O O O O Hf O Hf O O O O O O O O O O Hf O O Hf O Hf O O Ce O Be Ce Be O Be O O O Be O O Be Be O O O", "tags": "001001101000110110010000100110111011001001111000011011011100100101110101111211211112112222121222212212221121211121221122111221112212122211222112111111111111111111", "positions_angstrom": [[9.808, 4.388, 6.029], [6.827, 3.411, 7.823], [9.818, 6.497, 12.03], [0.954, 9.727, 6.476], [6.502, 7.398, 5.48], [4.845, 6.705, 9.929], [2.986, 4.489, 9.158], [2.878, 5.903, 8.385], [8.66, 7.451, 9.807], [0.759, 0.532, 5.49], [5.803, 4.938, 6.032], [9.678, 7.114, 7.484], [5.17, 5.64, 12.292], [4.357, 1.087, 11.617], [9.866, 4.404, 7.644], [3.053, 8.372, 9.215], [9.795, 1.283, 11.976], [4.779, 7.23, 7.317], [6.358, 0.833, 6.464], [8.692, 0.296, 11.227], [8.28, 4.0, 5.634], [10.03, 7.358, 5.921], [0.396, 3.266, 5.536], [7.738, 0.859, 7.363], [6.409, 4.527, 10.219], [0.888, 8.255, 5.795], [6.811, 3.658, 6.226], [10.063, 6.99, 10.528], [2.425, 9.897, 11.263], [4.859, 0.7, 7.18], [0.112, 4.256, 9.096], [1.791, 5.384, 14.731], [2.866, 2.865, 14.956], [3.263, 0.778, 7.615], [5.849, 3.456, 9.109], [3.19, 4.82, 10.75], [3.914, 7.117, 8.66], [10.159, 9.804, 7.498], [5.865, 1.684, 11.429], [6.037, 6.415, 6.675], [4.265, 3.652, 8.642], [0.487, 3.286, 13.1], [5.929, 2.026, 9.832], [1.623, 3.719, 8.845], [4.045, 6.129, 11.245], [0.844, 1.93, 6.341], [7.196, 6.24, 7.834], [6.655, 10.052, 5.483], [10.175, 5.834, 5.354], [0.414, 3.418, 15.893], [0.151, 5.736, 9.705], [2.39, 1.992, 6.904], [0.721, 8.113, 10.493], [2.947, 0.868, 10.828], [7.415, 8.677, 5.877], [8.832, 9.324, 11.822], [10.137, 3.31, 10.362], [3.165, 0.931, 9.223], [9.21, 0.554, 8.01], [8.287, 7.394, 8.252], [0.306, 2.532, 11.652], [6.299, 2.237, 5.62], [8.869, 8.301, 5.233], [2.292, 8.414, 10.671], [10.222, 1.77, 7.541], [7.71, 5.041, 12.598], [4.808, 3.026, 16.68], [6.354, 4.579, 11.862], [7.6, 8.695, 7.52], [8.996, 0.416, 9.613], [2.43, 9.941, 7.144], [8.834, 6.037, 13.238], [9.935, 2.733, 18.598], [2.917, 7.887, 15.171], [6.239, 5.433, 19.124], [6.24, 8.969, 22.756], [6.268, 4.246, 17.479], [7.947, 8.232, 16.813], [2.742, 8.972, 22.758], [4.797, 0.526, 17.014], [5.535, 9.104, 15.43], [9.739, 9.425, 17.28], [0.465, 0.627, 16.802], [4.486, 6.567, 20.753], [1.306, 8.506, 17.359], [10.048, 8.504, 15.418], [4.484, 2.569, 22.33], [9.738, 6.53, 22.714], [0.988, 9.291, 20.944], [2.738, 3.717, 22.767], [8.169, 7.403, 13.809], [6.236, 1.276, 22.7], [7.95, 3.046, 17.089], [2.738, 10.406, 21.224], [0.98, 1.321, 20.744], [6.24, 10.407, 21.227], [4.484, 1.316, 20.744], [6.249, 7.93, 18.748], [9.739, 10.411, 21.23], [9.74, 8.974, 22.762], [9.712, 5.416, 19.061], [4.489, 9.289, 20.938], [7.988, 1.32, 20.748], [4.49, 7.823, 22.334], [1.01, 1.406, 18.597], [8.014, 1.598, 18.601], [0.986, 2.569, 22.334], [4.334, 1.438, 15.276], [6.233, 3.718, 22.757], [1.046, 6.926, 18.751], [7.987, 6.856, 18.581], [9.618, 4.272, 17.29], [7.991, 7.823, 22.335], [2.739, 7.945, 19.288], [6.236, 5.157, 21.233], [2.737, 5.158, 21.24], [4.394, 6.844, 18.672], [2.63, 2.592, 18.181], [0.989, 7.825, 22.339], [9.736, 1.278, 22.705], [9.753, 5.41, 14.404], [4.664, 5.618, 17.028], [6.184, 2.742, 18.878], [9.738, 5.16, 21.241], [7.992, 6.569, 20.752], [1.166, 7.235, 15.47], [9.786, 0.173, 19.097], [6.197, 0.204, 19.105], [7.989, 4.043, 20.947], [7.992, 9.292, 20.942], [2.708, 5.465, 18.963], [2.738, 6.53, 22.71], [7.975, 0.18, 17.217], [2.734, 1.276, 22.695], [0.987, 4.044, 20.952], [6.241, 6.527, 22.705], [6.224, 9.44, 17.378], [9.69, 7.98, 18.738], [4.484, 4.04, 20.942], [7.986, 2.571, 22.334], [9.736, 3.72, 22.766], [4.473, 1.638, 18.603], [2.711, 0.092, 18.972], [0.984, 6.572, 20.756], [2.759, 4.378, 16.517], [2.655, 0.36, 14.864], [8.404, 8.334, 15.169], [1.043, 1.539, 14.802], [8.263, 8.861, 13.125], [0.772, 5.879, 17.013], [4.14, 8.503, 15.795], [1.798, 1.922, 11.302], [3.007, 7.314, 11.667], [7.167, 0.756, 11.621], [6.403, 10.065, 14.503], [4.142, 8.545, 17.412], [5.974, 3.064, 12.298], [0.522, 4.481, 14.283], [2.747, 9.076, 18.188], [5.74, 0.897, 14.131], [7.869, 9.658, 14.38], [7.932, 5.512, 17.078]]}, "structure_after_r2SCAN": {"cell_angstrom": [10.5, 10.5, 28.0], "elements": "Si O O Si O O Si O O O O O O O O O O O Si Si O Si O O O O Si Si O O Si O O Si Si O Si O Si Si O O O O Si Si O O O O O O O Si Si O O O Si Si Si O O Si O O O Si O O O Si O O O O Hf O O O O Hf O O O O Hf O O O O O O Hf O Hf O O Hf O O O O Hf Hf Hf Hf Hf O Hf Hf Hf Hf O Hf Hf Hf O Hf O O O O Hf O Hf O O O O O O O O O O Hf O O Hf O Hf O O Ce O Be Ce Be O Be O O O Be O O Be Be O O O", "tags": "001001101000110110010000100110111011001001111000011011011100100101110101111211211112112222121222212212221121211121221122111221112212122211222112111111111111111111", "positions_angstrom": [[9.808, 4.388, 6.029], [6.827, 3.411, 7.823], [9.836, 6.541, 12.04], [0.954, 9.727, 6.476], [6.502, 7.398, 5.48], [4.846, 6.704, 9.926], [2.987, 4.487, 9.156], [2.878, 5.903, 8.385], [8.659, 7.409, 9.806], [0.759, 0.532, 5.49], [5.803, 4.938, 6.032], [9.678, 7.114, 7.484], [5.182, 5.622, 12.279], [4.213, 1.183, 11.583], [9.866, 4.404, 7.644], [3.064, 8.38, 9.206], [9.694, 1.233, 11.951], [4.779, 7.23, 7.317], [6.358, 0.833, 6.464], [8.602, 0.248, 11.176], [8.28, 4.0, 5.634], [10.03, 7.358, 5.921], [0.396, 3.266, 5.536], [7.738, 0.859, 7.363], [6.367, 4.511, 10.173], [0.888, 8.255, 5.795], [6.811, 3.658, 6.226], [10.074, 6.976, 10.51], [2.39, 9.888, 11.246], [4.859, 0.7, 7.18], [0.1, 4.237, 9.07], [1.593, 5.228, 14.475], [2.475, 2.646, 14.588], [3.263, 0.778, 7.615], [5.833, 3.412, 9.094], [3.2, 4.813, 10.747], [3.914, 7.117, 8.66], [10.159, 9.804, 7.498], [5.778, 1.648, 11.459], [6.037, 6.415, 6.675], [4.265, 3.652, 8.642], [0.245, 3.324, 12.889], [5.888, 2.003, 9.853], [1.62, 3.71, 8.874], [4.048, 6.124, 11.238], [0.844, 1.93, 6.341], [7.196, 6.24, 7.834], [6.655, 10.052, 5.483], [10.175, 5.834, 5.354], [0.082, 3.294, 15.533], [0.151, 5.685, 9.749], [2.39, 1.992, 6.904], [0.728, 8.094, 10.45], [2.845, 0.87, 10.788], [7.415, 8.677, 5.877], [8.782, 9.265, 11.716], [9.997, 3.223, 10.209], [3.12, 0.934, 9.207], [9.21, 0.554, 8.01], [8.287, 7.394, 8.252], [0.151, 2.5, 11.508], [6.299, 2.237, 5.62], [8.869, 8.301, 5.233], [2.294, 8.403, 10.65], [10.222, 1.77, 7.541], [7.754, 4.896, 12.41], [4.442, 2.891, 16.237], [6.316, 4.533, 11.795], [7.6, 8.695, 7.52], [8.971, 0.407, 9.596], [2.43, 9.941, 7.144], [8.718, 5.999, 13.083], [9.561, 2.582, 18.17], [2.482, 7.802, 14.752], [5.866, 5.269, 18.704], [5.84, 8.791, 22.336], [5.897, 4.093, 17.054], [7.531, 8.082, 16.44], [2.341, 8.794, 22.338], [4.408, 0.389, 16.612], [5.11, 9.011, 15.006], [9.348, 9.284, 16.904], [0.09, 0.476, 16.397], [4.086, 6.388, 20.334], [0.917, 8.37, 16.979], [9.649, 8.361, 15.067], [4.084, 2.39, 21.91], [9.338, 6.352, 22.295], [0.588, 9.113, 20.525], [2.338, 3.539, 22.348], [7.836, 7.278, 13.512], [5.835, 1.098, 22.281], [7.584, 2.902, 16.685], [2.338, 10.228, 20.805], [0.58, 1.143, 20.325], [5.84, 10.229, 20.808], [4.084, 1.138, 20.324], [5.845, 7.78, 18.353], [9.339, 10.232, 20.811], [9.34, 8.796, 22.343], [9.294, 5.255, 18.648], [4.089, 9.111, 20.519], [7.588, 1.142, 20.329], [4.09, 7.644, 21.915], [0.627, 1.258, 18.197], [7.64, 1.46, 18.186], [0.585, 2.39, 21.915], [3.997, 1.286, 14.87], [5.833, 3.539, 22.338], [0.652, 6.796, 18.362], [7.583, 6.694, 18.177], [9.243, 4.149, 16.88], [7.591, 7.645, 21.916], [2.354, 7.79, 18.896], [5.836, 4.979, 20.814], [2.337, 4.98, 20.82], [4.009, 6.705, 18.27], [2.255, 2.43, 17.796], [0.589, 7.647, 21.92], [9.336, 1.1, 22.286], [9.582, 5.434, 14.324], [4.292, 5.48, 16.633], [5.8, 2.587, 18.454], [9.338, 4.982, 20.821], [7.591, 6.391, 20.333], [0.77, 7.088, 15.11], [9.402, 0.024, 18.683], [5.784, 0.04, 18.688], [7.589, 3.865, 20.528], [7.592, 9.113, 20.523], [2.336, 5.304, 18.546], [2.338, 6.352, 22.291], [7.582, 0.038, 16.822], [2.334, 1.097, 22.276], [0.587, 3.866, 20.533], [5.841, 6.349, 22.286], [5.815, 9.286, 16.983], [9.289, 7.824, 18.34], [4.083, 3.862, 20.523], [7.586, 2.393, 21.915], [9.335, 3.542, 22.347], [4.095, 1.478, 18.215], [2.312, -0.082, 18.561], [0.584, 6.393, 20.337], [2.438, 4.232, 16.193], [2.346, 0.169, 14.475], [7.997, 8.198, 14.868], [0.718, 1.365, 14.413], [8.019, 8.756, 12.889], [0.422, 5.725, 16.665], [3.713, 8.404, 15.376], [1.643, 1.875, 11.235], [3.012, 7.312, 11.648], [7.079, 0.686, 11.568], [6.041, 9.944, 14.139], [3.741, 8.398, 16.997], [5.926, 3.047, 12.291], [0.278, 4.335, 14.142], [2.351, 8.92, 17.791], [5.493, 0.827, 13.769], [7.492, 9.523, 14.09], [7.549, 5.374, 16.648]]}, "run_times": ["melt and quench of 2 cells with the learned potential PET-MAD, 64 runs (162 atoms): 1,854 to 4,591 s each on 4 vCPUs (AMD EPYC, Intel Xeon).", "r²SCAN relaxation, 128 runs (162 atoms): 320 to 6,192 s each on 16 vCPUs (AMD EPYC, Intel Xeon).", "HSE06 single point, 4 runs (162 atoms): 455 to 1,738 s each on 16 vCPUs (AMD EPYC, Intel Xeon)."]}